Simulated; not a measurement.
{"material": "amorphous H₄₀C₃₅Si₂₅ at 1.999 g/cm³", "family": "covalent amorphous films", "design": {"base": "C", "second": "Si", "second_percent": 25, "third": "H", "third_percent": 40, "fourth": null, "fourth_percent": 0, "packing": 89}, "nominal_atomic_percent": {"C": 35.0, "H": 40.0, "Si": 25.0}, "method": "One cell of this glass, which learned potentials quenched from the melt and DFT then relaxed. One cell's values scatter about the glass's. Springs hindered gas molecules from forming while it was hot, and where there is Si they also hinder any O from bonding to C or H. The density is an input. So fast a quench leaves far more dangling bonds than a real film has, and the composition may really crystallise or unmix. VASP then calculated the cells in r²SCAN+rVV10 at one k-point, without spin. A cell counts as relaxed if no force is over 0.15 eV/Å. A learned potential proposes how the ions follow a strain or a field, and directions in which it slides are pinned. That can leave one cell's modulus a fifth too high. The moduli are Voigt's averages, an upper bound. Neighbours are counted within 0.4 Å of the sum of their covalent radii but not across four-membered rings, and their means are over the atoms other than hydrogen. The mean bond length averages each kind of bond's median, and leaves out bonds to hydrogen. The formation energy is from the elements' crystals and molecules, whose runs had their own cutoff and k-meshes, with no correction. The electrons' responses are plain r²SCAN's. The spectrum is of independent electrons on a finer mesh, with the empty bands raised by HSE06's shift. The index is at 633 nm, from ε∞ in a finite field, with that spectrum's dispersion. A defect's absorption can pull a cell's index below √ε∞.", "check_against_measurements": {"summary": "Against measurements on deposited films, at their measured densities, this method's mean error, and its root-mean-square error in a change, were: Young's modulus 15% high and 31% (9 cases, and 4 with no value); index 31% high and 76% (10 cases, and 7 with no value); dielectric constant κ 4% low and 23% (13 cases, and 1 with no value). Over amorphous materials of all sorts, they were 1% high and 2% for 50 bond lengths, and 1% high and 13% for 53 coordination numbers. The index did no better than predicting no change. No formation energy or thermal conductivity was compared.", "properties": {"Young's modulus": {"bar": "missed, with an error in a change of 31%, against a bar of 22% and 143% for predicting no change", "least_change_taken_as_resolved": "37%"}, "dielectric constant κ": {"bar": "missed, with an error in a change of 23%, against a bar of 15% and 40% for predicting no change", "least_change_taken_as_resolved": "27%"}, "mean bond length": {"bar": "missed, with an error in a change of 2.7% among films, against a bar of 2% and 22% for predicting no change", "least_change_taken_as_resolved": "4%"}, "mean coordination number": {"bar": "missed, with an error in a change of 13% (15% among films), against a bar of 10% and 69% for predicting no change", "least_change_taken_as_resolved": "17%"}}, "failed": {"refractive index": "an error in a change of 76%, against a bar of 3.5% and 18% for predicting no change"}}, "atoms_in_the_cell": {"C": 49, "H": 56, "Si": 35}, "density_g_per_cm3": 1.999, "youngs_modulus_gpa": 116.045, "mean_coordination": 4.0, "mean_bond_length_angstrom": 1.883, "formation_energy_ev_per_atom": -0.074, "pressure_gpa": -1.116, "static_dielectric_constant": 5.772, "refractive_index": 2.099, "bulk_modulus_gpa": 62.81, "shear_modulus_gpa": 48.674, "electronic_dielectric_constant": 4.219, "hse06_gap_between_levels_at_gamma_ev": 4.119, "failures": [], "structure_from_the_learned_potential": {"cubic_cell_side_angstrom": 11.058, "positions_angstrom": {"C": [[2.461, 1.406, 1.703], [9.166, 10.393, 3.066], [5.007, 3.885, 1.299], [0.62, 2.989, 8.151], [4.218, 3.949, 4.084], [7.009, 10.071, 5.362], [8.401, 7.662, 3.932], [2.722, 8.968, 4.589], [5.943, 1.517, 3.005], [2.292, 8.372, 8.659], [3.33, 4.643, 7.479], [5.797, 4.243, 9.373], [1.656, 5.248, 2.105], [8.0, 3.213, 0.108], [5.131, 1.22, 0.107], [3.283, 0.064, 2.208], [6.323, 9.888, 1.732], [1.65, 2.991, 4.207], [3.371, 5.953, 10.126], [10.79, 8.405, 6.033], [1.277, 10.686, 7.144], [3.053, 8.102, 1.678], [10.621, 9.765, 9.572], [7.329, 1.424, 8.819], [3.471, 0.871, 5.286], [10.248, 1.786, 5.947], [0.697, 7.329, 0.077], [6.683, 6.195, 0.682], [10.734, 4.739, 5.68], [7.019, 8.363, 9.575], [8.487, 0.488, 0.359], [0.252, 8.025, 3.057], [9.023, 6.145, 9.94], [1.689, 2.59, 7.085], [8.803, 0.988, 8.494], [9.797, 5.72, 1.756], [4.052, 0.614, 8.098], [10.524, 2.648, 2.317], [3.059, 3.3, 6.853], [0.655, 10.115, 1.209], [8.752, 3.784, 8.194], [0.837, 0.128, 4.004], [7.119, 4.173, 3.665], [9.026, 8.44, 0.943], [2.924, 2.843, 10.13], [9.902, 9.646, 5.878], [10.967, 4.291, 10.788], [2.408, 10.778, 10.359], [10.936, 1.581, 10.686]], "H": [[9.381, 1.856, 5.281], [8.57, 6.918, 4.715], [5.177, 8.333, 3.573], [10.067, 9.194, 8.821], [6.367, 3.212, 6.878], [6.009, 5.239, 8.941], [10.187, 7.491, 5.983], [3.44, 5.826, 0.144], [8.91, 4.698, 7.625], [2.254, 5.429, 4.844], [10.936, 5.266, 4.748], [1.7, 9.801, 6.662], [3.336, 8.608, 8.88], [2.484, 5.326, 7.394], [7.368, 7.525, 3.602], [0.188, 8.362, 7.022], [7.136, 0.055, 5.663], [6.128, 10.005, 4.727], [7.295, 3.78, 4.671], [9.655, 4.614, 5.741], [3.765, 6.545, 3.726], [1.494, 6.762, 5.314], [8.758, 0.181, 7.761], [6.217, 9.365, 2.68], [3.729, 7.586, 0.995], [4.314, 10.61, 8.009], [9.931, 2.838, 3.221], [6.652, 0.687, 8.389], [4.494, 0.562, 5.514], [8.004, 3.966, 3.068], [5.685, 6.64, 0.596], [4.179, 6.648, 9.872], [8.82, 5.244, 1.645], [4.669, 4.675, 4.768], [3.243, 8.897, 5.553], [4.178, 5.139, 6.992], [3.868, 2.69, 7.284], [4.524, 4.843, 1.509], [4.893, 1.158, 7.676], [7.729, 8.902, 8.944], [9.341, 9.76, 6.812], [9.249, 6.457, 8.916], [2.264, 8.048, 7.616], [6.864, 6.168, 1.759], [6.432, 7.716, 8.918], [9.144, 0.401, 3.323], [7.015, 5.253, 3.761], [5.814, 1.137, 4.019], [2.33, 4.954, 1.291], [11.043, 5.405, 6.485], [0.469, 4.073, 8.013], [5.938, 9.181, 0.992], [6.342, 9.104, 10.002], [0.929, 6.101, 8.766], [6.807, 9.49, 6.266], [7.025, 1.453, 2.832]], "Si": [[2.67, 10.781, 4.03], [1.796, 6.896, 9.674], [3.832, 4.324, 9.283], [10.73, 8.908, 0.151], [6.957, 3.186, 8.251], [2.552, 0.895, 6.969], [1.046, 8.027, 4.744], [3.713, 0.977, 9.867], [1.064, 1.786, 3.011], [6.437, 4.363, 0.135], [7.921, 7.319, 10.853], [1.422, 7.155, 1.8], [3.804, 2.555, 0.707], [3.276, 2.705, 5.059], [9.484, 2.068, 0.819], [2.443, 4.578, 3.682], [5.16, 0.326, 1.773], [7.055, 1.529, 10.676], [0.532, 3.056, 5.642], [9.744, 0.328, 9.958], [10.477, 6.045, 11.034], [0.948, 2.975, 9.969], [8.207, 10.087, 1.482], [1.206, 0.635, 0.415], [1.346, 9.98, 8.937], [5.575, 3.356, 2.995], [8.583, 9.44, 4.558], [11.021, 9.972, 2.873], [11.047, 0.091, 5.779], [11.056, 4.36, 1.656], [9.866, 2.349, 7.701], [2.535, 9.813, 1.063], [3.761, 7.989, 3.405], [9.111, 4.238, 9.997], [9.602, 7.402, 2.516]]}}, "structure_relaxed_by_dft": {"cubic_cell_side_angstrom": 11.058, "positions_angstrom": {"C": [[2.459, 1.41, 1.715], [9.164, 10.397, 3.076], [5.011, 3.888, 1.299], [0.618, 2.985, 8.156], [4.226, 3.943, 4.066], [6.997, 10.089, 5.37], [8.391, 7.673, 3.946], [2.733, 8.953, 4.584], [5.962, 1.518, 2.982], [2.291, 8.375, 8.645], [3.331, 4.656, 7.476], [5.791, 4.236, 9.368], [1.653, 5.24, 2.093], [7.996, 3.199, 0.115], [5.123, 1.222, 0.105], [3.277, 0.062, 2.205], [6.325, 9.875, 1.736], [1.666, 2.989, 4.223], [3.374, 5.95, 10.136], [10.783, 8.413, 6.038], [1.269, 10.691, 7.146], [3.064, 8.107, 1.671], [10.611, 9.76, 9.579], [7.317, 1.415, 8.812], [3.481, 0.856, 5.282], [10.244, 1.798, 5.94], [0.703, 7.338, 0.074], [6.672, 6.199, 0.682], [10.733, 4.749, 5.656], [7.029, 8.382, 9.593], [8.484, 0.484, 0.366], [0.267, 8.008, 3.073], [9.019, 6.147, 9.946], [1.694, 2.593, 7.083], [8.806, 0.987, 8.5], [9.791, 5.728, 1.743], [4.054, 0.607, 8.094], [10.527, 2.644, 2.342], [3.083, 3.29, 6.861], [0.651, 10.117, 1.222], [8.752, 3.784, 8.197], [0.842, 0.119, 4.017], [7.141, 4.172, 3.666], [9.032, 8.439, 0.965], [2.916, 2.835, 10.128], [9.887, 9.652, 5.892], [10.964, 4.286, 10.798], [2.387, 10.78, 10.354], [10.921, 1.595, 10.704]], "H": [[9.373, 1.862, 5.274], [8.547, 6.93, 4.738], [5.197, 8.359, 3.583], [10.038, 9.189, 8.835], [6.378, 3.224, 6.849], [6.0, 5.239, 8.94], [10.187, 7.491, 5.958], [3.46, 5.832, 0.156], [8.918, 4.702, 7.631], [2.257, 5.461, 4.791], [10.945, 5.266, 4.714], [1.7, 9.806, 6.666], [3.334, 8.635, 8.865], [2.463, 5.319, 7.385], [7.362, 7.537, 3.587], [0.176, 8.355, 7.033], [7.133, 0.07, 5.694], [6.112, 10.042, 4.733], [7.305, 3.759, 4.67], [9.649, 4.618, 5.709], [3.814, 6.534, 3.704], [1.51, 6.765, 5.372], [8.767, 0.185, 7.76], [6.229, 9.36, 2.694], [3.723, 7.587, 0.97], [4.287, 10.591, 8.013], [9.944, 2.842, 3.255], [6.647, 0.672, 8.377], [4.5, 0.533, 5.523], [8.035, 3.973, 3.073], [5.672, 6.64, 0.562], [4.184, 6.642, 9.86], [8.806, 5.269, 1.609], [4.676, 4.678, 4.747], [3.264, 8.885, 5.548], [4.172, 5.172, 6.984], [3.87, 2.691, 7.351], [4.528, 4.847, 1.522], [4.905, 1.135, 7.664], [7.747, 8.921, 8.963], [9.325, 9.773, 6.83], [9.231, 6.456, 8.916], [2.264, 8.032, 7.603], [6.825, 6.17, 1.768], [6.453, 7.722, 8.932], [9.165, 0.409, 3.333], [7.035, 5.254, 3.779], [5.871, 1.137, 4.004], [2.301, 4.935, 1.258], [11.036, 5.425, 6.461], [0.438, 4.066, 8.008], [5.947, 9.152, 1.002], [6.34, 9.126, 10.006], [0.929, 6.101, 8.771], [6.793, 9.491, 6.268], [7.042, 1.457, 2.758]], "Si": [[2.679, 10.771, 4.029], [1.806, 6.905, 9.678], [3.828, 4.323, 9.282], [10.73, 8.909, 0.159], [6.95, 3.185, 8.236], [2.556, 0.895, 6.964], [1.058, 8.019, 4.767], [3.703, 0.978, 9.861], [1.07, 1.782, 3.033], [6.434, 4.361, 0.133], [7.927, 7.329, 10.876], [1.43, 7.149, 1.793], [3.804, 2.557, 0.714], [3.302, 2.696, 5.064], [9.478, 2.072, 0.842], [2.451, 4.562, 3.662], [5.159, 0.315, 1.767], [7.052, 1.519, 10.674], [0.539, 3.063, 5.643], [9.74, 0.328, 9.971], [10.487, 6.051, 11.025], [0.944, 2.977, 9.969], [8.211, 10.084, 1.493], [1.191, 0.643, 0.427], [1.331, 9.976, 8.934], [5.595, 3.359, 2.987], [8.571, 9.453, 4.565], [11.022, 9.962, 2.886], [11.041, 0.095, 5.78], [11.04, 4.352, 1.66], [9.863, 2.35, 7.696], [2.527, 9.813, 1.057], [3.784, 7.984, 3.395], [9.105, 4.233, 10.0], [9.604, 7.394, 2.535]]}}, "run_times": ["melt and quenches on learned NEPs in LAMMPS, and an anneal on PET-MAD-S 1.6, 6 runs (140 atoms): 6,398 to 6,621 s each on 4 vCPUs (AMD EPYC).", "r²SCAN+rVV10 relaxation in VASP, 5 runs (140 atoms): 347 to 791 s each on 16 vCPUs (AMD EPYC, Intel Xeon).", "r²SCAN response to a field in VASP, 4 runs (140 atoms): 634 to 2,585 s each on 16 vCPUs (AMD EPYC, Intel Xeon).", "r²SCAN+rVV10 force constants in VASP, 4 runs (140 atoms): 677 to 1,397 s each on 16 vCPUs (AMD EPYC, Intel Xeon).", "r²SCAN+rVV10 elastic constants in VASP, 5 runs (140 atoms): 937 to 1,508 s each on 16 vCPUs (AMD EPYC).", "HSE06 levels in VASP, 4 runs (140 atoms): 94 to 544 s each on 16 vCPUs (AMD EPYC).", "r²SCAN optical spectrum in VASP, 4 runs (140 atoms): 329 to 604 s each on 16 vCPUs (AMD EPYC, Intel Xeon)."]}